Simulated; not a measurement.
{"material": "amorphous In₂₀Ge₁₉Te₆₁", "family": "selector and phase-change alloys", "design": {"base": "Te", "second": "Ge", "second_percent": 19, "third": "In", "third_percent": 20, "fourth": null, "fourth_percent": 0}, "nominal_atomic_percent": {"Ge": 19.0, "In": 20.0, "Te": 61.0}, "method": "One cell of this glass, which learned potentials quenched from the melt and DFT then relaxed. One cell's values scatter about the glass's. The melts were cooled under a load, which was chosen to bring six trial glasses near their measured densities. So fast a quench leaves more disorder than a real glass has, and the composition may really crystallise or unmix. VASP then calculated the cells in r²SCAN+rVV10 at one k-point, without spin. A cell counts as relaxed if no force is over 0.15 eV/Å. A learned potential proposes how the ions follow a strain or a field, and directions in which it slides are pinned. That can leave one cell's modulus a fifth too high. The moduli are Voigt's averages, an upper bound. Neighbours are counted within 0.4 Å of the sum of their covalent radii but not across four-membered rings, and their means are over the atoms. The mean bond length averages each kind of bond's median. The formation energy is from the elements' crystals and molecules, whose runs had their own cutoff and k-meshes, with no correction. The electrons' responses are plain r²SCAN's. The spectrum is of independent electrons on a finer mesh, with the empty bands raised by HSE06's shift. Tauc's line is fitted where α is 100,000 to 400,000 per cm. The index is at 1550 nm, from that spectrum alone. The index leaves out the defects' absorption, below the Tauc gap or under 0.25 eV in r²SCAN. A nearly gapless cell's index can be a fifth from the others'.", "check_against_measurements": {"summary": "Against measurements on chalcogenide films and glasses, this method's mean error, and its root-mean-square error in a change, were: density 3% low and 4% (32 cases, and 1 with no value); Young's modulus 14% low and 20% (32 cases); index 7% high and 11% (18 cases); dielectric constant κ 4% high and 24% (8 cases, and 2 with no value); Tauc gap 22% low and 29% (27 cases). Over amorphous materials of all sorts, they were 1% high and 2% for 50 bond lengths, and 1% high and 13% for 53 coordination numbers. Between like materials the Tauc gap did no better than predicting no change. There were too few cases to judge dielectric constant κ. No formation energy or thermal conductivity was compared.", "properties": {"density": {"bar": "met", "least_change_taken_as_resolved": "10%"}, "Young's modulus": {"bar": "missed, with an error in a change of 20%, against a bar of 13% and 44% for predicting no change", "least_change_taken_as_resolved": "22%"}, "refractive index": {"bar": "missed, with an error in a change of 11%, against a bar of 3.5% and 22% for predicting no change", "least_change_taken_as_resolved": "13%"}, "mean bond length": {"bar": "missed, with an error in a change of 2.7% among films, against a bar of 2% and 22% for predicting no change", "least_change_taken_as_resolved": "4%"}, "mean coordination number": {"bar": "missed, with an error in a change of 13% (15% among films), against a bar of 10% and 69% for predicting no change", "least_change_taken_as_resolved": "17%"}}, "failed": {"Tauc gap, between like materials": "an error in a change of 29%, against a bar of 9% and 24% for predicting no change"}}, "atoms_in_the_cell": {"Ge": 19, "In": 20, "Te": 61}, "density_g_per_cm3": 5.73, "youngs_modulus_gpa": 28.363, "mean_coordination": 3.14, "mean_bond_length_angstrom": 2.818, "formation_energy_ev_per_atom": -0.139, "static_dielectric_constant": 30.169, "refractive_index": 4.411, "tauc_gap_ev": 0.534, "bulk_modulus_gpa": 21.683, "shear_modulus_gpa": 11.062, "electronic_dielectric_constant": 15.003, "hse06_gap_between_levels_at_gamma_ev": 0.663, "failures": [], "structure_from_the_learned_potential": {"cubic_cell_side_angstrom": 14.765, "positions_angstrom": {"Ge": [[9.478, 2.633, 5.572], [13.999, 6.629, 14.318], [11.645, 7.597, 11.308], [12.979, 9.214, 7.97], [7.291, 3.279, 13.071], [11.895, 11.54, 1.955], [4.23, 1.362, 12.739], [2.751, 1.795, 2.297], [11.462, 5.34, 12.273], [3.872, 8.558, 10.678], [14.615, 10.267, 4.51], [4.245, 4.55, 10.152], [13.019, 5.117, 6.681], [8.85, 9.834, 3.875], [12.836, 13.106, 10.791], [2.28, 8.739, 0.406], [1.506, 1.307, 9.771], [10.556, 10.768, 5.759], [14.537, 14.009, 1.936]], "In": [[2.065, 12.745, 12.923], [9.996, 8.002, 14.725], [14.543, 2.462, 13.94], [6.036, 8.865, 0.407], [8.448, 14.42, 7.89], [8.992, 14.48, 11.883], [12.402, 2.453, 9.806], [1.813, 14.03, 5.676], [1.306, 11.697, 9.061], [8.078, 11.922, 0.492], [1.33, 6.397, 3.021], [2.536, 3.438, 5.846], [3.982, 7.305, 6.863], [9.169, 7.241, 6.972], [11.746, 2.258, 3.041], [5.905, 0.667, 0.73], [5.673, 0.933, 4.571], [3.256, 5.141, 14.255], [4.743, 11.265, 6.509], [9.748, 11.141, 10.225]], "Te": [[12.595, 12.134, 4.475], [0.115, 11.21, 11.565], [4.486, 14.087, 6.672], [11.083, 5.331, 0.062], [0.635, 9.715, 7.149], [7.501, 10.662, 6.741], [3.877, 7.104, 1.772], [11.094, 9.082, 2.333], [1.375, 5.991, 5.759], [11.15, 0.66, 5.285], [0.087, 8.659, 1.863], [7.79, 5.828, 12.563], [3.669, 10.9, 14.674], [1.642, 7.502, 12.994], [3.623, 9.3, 4.957], [9.454, 8.333, 10.092], [14.19, 2.94, 7.787], [10.556, 5.945, 3.705], [1.62, 12.122, 3.65], [7.44, 12.824, 9.995], [6.63, 10.792, 2.622], [10.192, 4.054, 10.475], [13.635, 7.367, 9.685], [1.056, 4.271, 1.137], [1.551, 0.126, 0.036], [5.855, 5.231, 6.402], [11.914, 8.183, 5.861], [5.147, 6.786, 12.697], [0.887, 1.605, 4.375], [12.464, 8.936, 13.348], [8.604, 12.951, 5.534], [6.465, 13.484, 13.602], [10.884, 12.336, 12.572], [4.042, 11.125, 9.274], [7.29, 2.048, 6.916], [7.885, 0.76, 2.801], [11.89, 11.589, 8.351], [7.776, 7.382, 4.085], [3.698, 2.552, 8.254], [6.039, 8.388, 9.005], [4.556, 3.495, 3.836], [13.845, 0.807, 11.642], [10.069, 13.318, 1.781], [13.98, 4.768, 12.101], [10.387, 4.393, 7.238], [13.09, 4.59, 3.903], [2.434, 3.324, 12.118], [8.157, 9.786, 13.394], [9.394, 1.885, 13.703], [13.894, 11.909, 0.395], [4.197, 14.199, 2.566], [9.017, 3.507, 3.065], [10.718, 0.175, 9.414], [3.403, 14.3, 10.929], [12.483, 1.125, 0.637], [2.55, 6.651, 9.252], [6.791, 5.675, 8.993], [5.721, 3.481, 0.417], [7.682, 6.687, 1.321], [0.287, 14.103, 8.051], [6.189, 2.167, 11.008]]}}, "structure_relaxed_by_dft": {"cubic_cell_side_angstrom": 14.92, "positions_angstrom": {"Ge": [[9.594, 2.67, 5.705], [14.174, 6.761, 14.495], [11.836, 7.74, 11.454], [13.156, 9.396, 8.056], [7.367, 3.23, 13.178], [12.005, 11.615, 2.028], [4.237, 1.312, 12.917], [2.792, 1.774, 2.336], [11.67, 5.482, 12.42], [3.909, 8.48, 10.756], [14.735, 10.39, 4.554], [4.215, 4.546, 10.263], [13.159, 5.235, 6.734], [8.685, 10.019, 3.964], [12.97, 13.338, 10.795], [2.342, 8.841, 0.361], [1.452, 1.339, 9.88], [10.766, 10.871, 5.799], [14.802, 14.075, 2.021]], "In": [[2.101, 12.881, 12.987], [10.196, 8.172, 0.018], [14.842, 2.447, 14.086], [6.118, 8.962, 0.143], [8.525, 14.535, 7.986], [9.069, 14.618, 12.04], [12.5, 2.528, 9.904], [1.866, 14.16, 5.707], [1.339, 11.843, 9.15], [8.125, 12.021, 0.523], [1.344, 6.515, 3.007], [2.527, 3.448, 5.918], [3.987, 7.321, 6.921], [9.258, 7.315, 6.905], [11.829, 2.385, 3.044], [6.127, 0.659, 0.87], [5.758, 0.888, 4.654], [3.282, 5.141, 14.494], [4.797, 11.368, 6.705], [9.915, 11.26, 10.296]], "Te": [[12.758, 12.342, 4.508], [0.093, 11.423, 11.647], [4.517, 14.207, 6.793], [11.123, 5.435, 14.915], [0.658, 9.884, 7.191], [7.578, 10.734, 6.773], [3.904, 7.197, 1.77], [11.177, 9.164, 2.489], [1.382, 6.037, 5.772], [11.273, 0.719, 5.299], [0.158, 8.84, 1.859], [7.812, 5.772, 12.52], [3.765, 10.98, 14.705], [1.637, 7.525, 13.142], [3.7, 9.411, 5.096], [9.665, 8.431, 10.191], [14.4, 3.105, 7.997], [10.468, 6.118, 3.751], [1.637, 12.22, 3.685], [7.564, 12.904, 10.108], [6.489, 10.834, 2.498], [10.344, 4.229, 10.63], [13.877, 7.658, 9.857], [1.123, 4.256, 1.278], [1.622, 14.896, 0.044], [5.893, 5.267, 6.4], [12.117, 8.243, 6.007], [5.207, 6.769, 12.822], [0.925, 1.588, 4.42], [12.662, 9.058, 13.528], [8.716, 13.027, 5.626], [6.573, 13.697, 13.771], [11.071, 12.504, 12.614], [4.059, 11.096, 9.466], [7.375, 2.036, 7.04], [8.075, 0.789, 2.949], [11.93, 11.776, 8.274], [7.676, 7.474, 3.927], [3.657, 2.574, 8.363], [6.067, 8.343, 9.051], [4.551, 3.432, 3.883], [13.885, 0.833, 11.783], [10.146, 13.399, 1.836], [14.178, 4.864, 12.286], [10.51, 4.459, 7.324], [13.093, 4.778, 3.92], [2.4, 3.283, 12.374], [8.378, 9.971, 13.498], [9.506, 1.909, 13.848], [14.027, 12.047, 0.447], [4.301, 14.331, 2.607], [9.028, 3.589, 3.211], [10.758, 0.278, 9.542], [3.414, 14.472, 11.016], [12.681, 1.2, 0.675], [2.547, 6.566, 9.321], [6.706, 5.604, 9.074], [5.801, 3.447, 0.383], [7.742, 6.819, 1.215], [0.342, 14.269, 8.106], [6.214, 2.064, 11.164]]}}, "run_times": ["melt and quench on a learned NEP in LAMMPS, and an anneal on PET-MAD-S 1.6, 6 runs (100 atoms): 1,054 to 1,424 s each on 4 vCPUs (AMD EPYC).", "r²SCAN+rVV10 relaxation in VASP, 6 runs (100 atoms): 400 to 1,157 s each on 16 vCPUs (AMD EPYC, Intel Xeon).", "r²SCAN response to a field in VASP, 3 runs (100 atoms): 2,599 to 8,331 s each on 16 vCPUs (AMD EPYC).", "r²SCAN+rVV10 force constants in VASP, 3 runs (100 atoms): 586 to 1,997 s each on 16 vCPUs (AMD EPYC, Intel Xeon).", "r²SCAN+rVV10 elastic constants in VASP, 6 runs (100 atoms): 774 to 1,671 s each on 16 vCPUs (AMD EPYC, Intel Xeon).", "HSE06 levels in VASP, 4 runs (100 atoms): 136 to 308 s each on 16 vCPUs (AMD EPYC).", "r²SCAN optical spectrum in VASP, 4 runs (100 atoms): 415 to 808 s each on 16 vCPUs (AMD EPYC).", "r²SCAN response to a field in VASP, with no result: 8,748 s on 16 vCPUs (AMD EPYC)."]}